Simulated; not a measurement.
{"material": "amorphous Ta₃₉Nb₃₁Hf₁₈Ge₁₂ oxide", "family": "optical oxide films and glasses", "design": {"base": "Ta", "second": "Ge", "second_percent": 12, "third": "Nb", "third_percent": 31, "fourth": "Hf", "fourth_percent": 18}, "nominal_atomic_percent": {"Ge": 3.58, "Hf": 5.37, "Nb": 9.25, "O": 70.15, "Ta": 11.64}, "method": "One cell of this glass, which learned potentials quenched from the melt and DFT then relaxed. One cell's values scatter about the glass's. Springs kept the hot anions from pairing. So fast a quench leaves more disorder than a real glass has, and the composition may really crystallise or unmix. VASP then calculated the cells in r²SCAN+rVV10 at one k-point, without spin. A cell counts as relaxed if no force is over 0.15 eV/Å. A learned potential proposes how the ions follow a strain or a field, and directions in which it slides are pinned. That can leave one cell's modulus a fifth too high. The moduli are Voigt's averages, an upper bound. Neighbours are counted within 1.32 times the cation's usual distance to its three nearest anions, and their means are over the cations. The mean bond length averages each kind of bond's median. The formation energy is from the elements' crystals and molecules, whose runs had their own cutoff and k-meshes, with no correction. The electrons' responses are plain r²SCAN's. The spectrum is of independent electrons on a finer mesh, with the empty bands raised by HSE06's shift. Tauc's line is fitted where α is 30,000 to 200,000 per cm, and no gap is given where it ends well below the cells' lowest transitions. The index is at 633 nm, from ε∞ in a finite field, with that spectrum's dispersion.", "check_against_measurements": {"summary": "Against measurements on dense films and bulk glasses of oxides and oxynitrides, this method's mean error, and its root-mean-square error in a change, were: density 1% low and 5% (45 cases); Young's modulus 18% low and 21% (29 cases); index 1% high and 3% (34 cases); dielectric constant κ 3% low and 37% (76 cases); Tauc gap 13% low and 23% (31 cases, and 1 with no value). Over amorphous materials of all sorts, they were 1% high and 2% for 50 bond lengths, and 1% high and 13% for 53 coordination numbers. No formation energy or thermal conductivity was compared.", "properties": {"density": {"bar": "met", "least_change_taken_as_resolved": "12%"}, "Young's modulus": {"bar": "missed, with an error in a change of 21% (23% among films), against a bar of 11% and 64% for predicting no change", "least_change_taken_as_resolved": "26%"}, "refractive index": {"bar": "missed, with an error in a change of 4.1% among films, against a bar of 3.5% and 19% for predicting no change", "least_change_taken_as_resolved": "7%"}, "dielectric constant κ": {"bar": "missed, with an error in a change of 37% (45% among films), against a bar of 15% and 90% for predicting no change", "least_change_taken_as_resolved": "57%"}, "Tauc gap": {"bar": "missed, with an error in a change of 23%, against a bar of 9% and 39% for predicting no change", "least_change_taken_as_resolved": "26%"}, "mean bond length": {"bar": "missed, with an error in a change of 2.7% among films, against a bar of 2% and 22% for predicting no change", "least_change_taken_as_resolved": "4%"}, "mean coordination number": {"bar": "missed, with an error in a change of 13% (15% among films), against a bar of 10% and 69% for predicting no change", "least_change_taken_as_resolved": "17%"}}}, "atoms_in_the_cell": {"Ge": 4, "Hf": 6, "Nb": 9, "O": 70, "Ta": 11}, "density_g_per_cm3": 6.197, "youngs_modulus_gpa": 85.25, "mean_coordination": 5.6, "mean_bond_length_angstrom": 1.983, "formation_energy_ev_per_atom": -2.909, "bulk_modulus_gpa": 72.86, "shear_modulus_gpa": 32.663, "failures": [], "structure_from_the_learned_potential": {"cubic_cell_side_angstrom": 11.265, "positions_angstrom": {"Ge": [[7.331, 8.561, 8.325], [10.538, 2.944, 1.005], [8.21, 4.244, 2.563], [3.039, 5.042, 8.664]], "Hf": [[0.569, 0.066, 5.557], [1.138, 10.441, 2.466], [2.947, 8.969, 6.122], [5.324, 11.162, 9.458], [5.512, 2.811, 0.681], [10.174, 7.358, 2.137]], "Nb": [[1.159, 6.932, 10.052], [8.839, 5.681, 10.286], [9.573, 8.217, 5.782], [2.285, 6.14, 1.989], [7.846, 3.895, 6.203], [10.797, 5.192, 7.68], [0.733, 6.332, 4.714], [10.346, 0.244, 10.844], [9.86, 2.15, 7.763]], "O": [[4.366, 8.912, 4.701], [0.993, 4.759, 5.844], [6.237, 4.494, 6.869], [9.267, 7.076, 0.302], [9.786, 3.969, 6.354], [3.59, 7.207, 6.808], [3.843, 9.753, 7.884], [1.474, 10.171, 7.184], [4.713, 4.486, 0.102], [9.821, 3.647, 2.512], [9.179, 10.061, 10.914], [9.548, 1.465, 0.742], [4.536, 2.579, 2.344], [8.077, 2.662, 7.717], [8.982, 5.166, 8.424], [1.419, 7.885, 5.324], [3.855, 7.029, 1.159], [7.931, 8.302, 4.717], [10.132, 7.028, 4.22], [7.858, 7.766, 9.785], [0.501, 10.961, 0.686], [6.283, 9.862, 11.127], [7.22, 2.205, 5.399], [2.983, 9.383, 1.964], [1.421, 5.8, 8.29], [2.338, 3.292, 3.986], [4.593, 7.903, 10.18], [4.255, 2.671, 5.635], [10.76, 6.742, 6.531], [3.483, 4.678, 6.924], [5.407, 9.772, 2.22], [10.534, 9.689, 5.516], [1.631, 1.78, 6.282], [7.542, 4.367, 4.207], [4.761, 5.621, 8.842], [2.843, 0.581, 2.703], [11.253, 3.406, 8.283], [6.26, 7.481, 0.747], [2.571, 6.182, 3.821], [1.523, 8.695, 9.643], [10.691, 6.424, 9.43], [0.153, 0.34, 3.702], [2.544, 4.447, 1.582], [0.39, 5.933, 2.786], [10.252, 1.041, 6.391], [3.732, 10.208, 10.648], [8.819, 8.613, 7.425], [3.278, 0.774, 9.065], [2.996, 2.053, 0.284], [5.498, 0.902, 7.596], [2.764, 5.914, 10.282], [0.292, 2.449, 10.753], [0.149, 8.771, 2.531], [7.004, 5.436, 10.488], [0.848, 6.92, 0.625], [9.675, 0.959, 9.169], [2.627, 3.388, 9.037], [5.161, 0.21, 4.541], [7.195, 3.453, 1.444], [8.207, 6.063, 2.58], [0.907, 0.301, 9.522], [6.772, 10.141, 8.513], [8.195, 6.014, 5.938], [9.694, 4.302, 11.213], [2.277, 10.329, 4.616], [8.58, 8.742, 1.989], [6.279, 7.444, 7.479], [5.622, 6.352, 4.931], [5.788, 1.405, 10.593], [0.759, 2.515, 1.901]], "Ta": [[4.531, 8.943, 0.626], [5.108, 6.157, 6.838], [2.616, 2.425, 2.273], [4.098, 10.267, 3.47], [5.206, 6.216, 10.811], [1.978, 1.962, 10.024], [7.815, 8.731, 0.308], [7.401, 6.515, 4.38], [2.348, 10.31, 8.901], [5.59, 1.445, 5.872], [2.446, 3.347, 5.806]]}}, "structure_relaxed_by_dft": {"cubic_cell_side_angstrom": 11.246, "positions_angstrom": {"Ge": [[7.324, 8.535, 8.305], [10.505, 2.946, 1.045], [8.15, 4.221, 2.559], [3.056, 5.076, 8.632]], "Hf": [[0.576, 0.047, 5.56], [1.156, 10.431, 2.462], [2.96, 8.964, 6.161], [5.279, 11.124, 9.394], [5.469, 2.81, 0.627], [10.196, 7.326, 2.123]], "Nb": [[1.141, 6.927, 10.041], [8.813, 5.655, 10.27], [9.538, 8.192, 5.758], [2.293, 6.13, 1.997], [7.838, 3.907, 6.165], [10.798, 5.168, 7.672], [0.742, 6.31, 4.728], [10.318, 0.255, 10.84], [9.824, 2.158, 7.755]], "O": [[4.396, 8.909, 4.76], [0.987, 4.739, 5.872], [6.232, 4.493, 6.846], [9.262, 7.065, 0.293], [9.778, 3.944, 6.342], [3.581, 7.219, 6.888], [3.84, 9.774, 7.916], [1.467, 10.14, 7.192], [4.666, 4.486, 0.066], [9.76, 3.608, 2.558], [9.176, 10.026, 10.884], [9.529, 1.446, 0.787], [4.536, 2.604, 2.325], [8.031, 2.644, 7.668], [8.962, 5.115, 8.41], [1.44, 7.851, 5.353], [3.863, 7.03, 1.134], [7.899, 8.3, 4.702], [10.152, 7.04, 4.201], [7.855, 7.736, 9.766], [0.522, 10.96, 0.681], [6.265, 9.839, 11.106], [7.249, 2.21, 5.343], [2.993, 9.364, 1.968], [1.417, 5.809, 8.281], [2.314, 3.279, 3.985], [4.631, 7.922, 10.13], [4.269, 2.695, 5.608], [10.721, 6.701, 6.515], [3.488, 4.7, 6.889], [5.417, 9.712, 2.237], [10.544, 9.638, 5.494], [1.652, 1.751, 6.279], [7.42, 4.375, 4.176], [4.789, 5.613, 8.82], [2.855, 0.574, 2.715], [0.025, 3.379, 8.281], [6.264, 7.455, 0.751], [2.584, 6.153, 3.833], [1.473, 8.704, 9.678], [10.671, 6.379, 9.409], [0.156, 0.332, 3.704], [2.558, 4.442, 1.595], [0.41, 5.884, 2.802], [10.248, 1.009, 6.425], [3.696, 10.193, 10.632], [8.823, 8.609, 7.418], [3.239, 0.79, 9.066], [2.96, 2.069, 0.277], [5.462, 0.878, 7.541], [2.785, 5.971, 10.239], [0.268, 2.472, 10.766], [0.215, 8.723, 2.503], [6.988, 5.418, 10.476], [0.839, 6.85, 0.631], [9.621, 1.041, 9.212], [2.659, 3.426, 9.032], [5.16, 0.242, 4.496], [7.151, 3.462, 1.398], [8.214, 6.045, 2.568], [0.861, 0.335, 9.5], [6.746, 10.113, 8.476], [8.2, 6.004, 5.857], [9.673, 4.304, 11.239], [2.28, 10.29, 4.624], [8.594, 8.706, 1.997], [6.305, 7.415, 7.427], [5.569, 6.337, 4.899], [5.74, 1.389, 10.531], [0.753, 2.529, 1.931]], "Ta": [[4.546, 8.935, 0.621], [5.1, 6.145, 6.803], [2.622, 2.417, 2.27], [4.105, 10.231, 3.485], [5.185, 6.22, 10.779], [1.936, 2.006, 9.988], [7.823, 8.701, 0.312], [7.346, 6.528, 4.317], [2.311, 10.311, 8.93], [5.612, 1.464, 5.829], [2.453, 3.331, 5.8]]}}, "run_times": ["melt and quench on the learned potential PET-MAD-S 1.6 (with VASP's single points, to correct its pressure), 6 runs (97 to 101 atoms): 11,415 to 12,175 s each on 4 vCPUs (AMD EPYC).", "r²SCAN+rVV10 relaxation in VASP, 6 runs (97 to 101 atoms): 1,094 to 3,963 s each on 16 vCPUs (AMD EPYC, Intel Xeon).", "r²SCAN response to a field in VASP, 4 runs (97 to 101 atoms): 2,271 to 6,665 s each on 16 vCPUs (AMD EPYC).", "r²SCAN+rVV10 force constants in VASP, 4 runs (97 to 101 atoms): 995 to 1,777 s each on 16 vCPUs (AMD EPYC).", "r²SCAN+rVV10 elastic constants in VASP, 3 runs (97 to 101 atoms): 1,827 to 2,662 s each on 16 vCPUs (AMD EPYC, Intel Xeon).", "HSE06 levels in VASP, 4 runs (97 to 101 atoms): 282 to 390 s each on 16 vCPUs (AMD EPYC, Intel Xeon).", "r²SCAN optical spectrum in VASP, 4 runs (97 to 101 atoms): 1,076 to 1,115 s each on 16 vCPUs (AMD EPYC).", "r²SCAN+rVV10 elastic constants in VASP, with no result, 3 runs: 2,156 to 2,669 s each on 16 vCPUs (AMD EPYC)."]}